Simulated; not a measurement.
{"formula": "NaNbSeS", "space_group": "P6_3mc", "property": "effective masses", "method": {"name": "r²SCAN without spin–orbit coupling or phonons, as the bare bands' conductivity masses, averaged over each edge's carriers at 300 K", "program": "The DFT code and BoltzTraP2 26.3.1", "known_error": "In our tests against HSE06 with spin–orbit coupling, r²SCAN's mean masses were 8% off for the electrons of 12 semiconductors and 13% off for the holes of nine, which were mostly too light."}, "notes": ["A carrier's mass is the harmonic mean over directions.", "The distance to the next band is the least at one k-point, among the states within 0.1 eV of the edge.", "Coordinates of k are in the reciprocal axes of the conventional cell."], "values": {"electron_mass_mₑ": 0.63, "electron_masses_by_direction_mₑ": {"in the ab plane": 0.8, "along c": 0.45}, "electron_density_of_states_mass_mₑ": 2.1, "effective_density_of_conduction_states_at_300_K_per_cm3": 7.8e+19, "conduction_bottom_at": "near k = (0.15, 0.15, 0)", "distance_to_the_next_conduction_band_eV": 0.54, "hole_mass_mₑ": 0.7, "hole_masses_by_direction_mₑ": {"in the ab plane": 0.82, "along c": 0.55}, "hole_density_of_states_mass_mₑ": 0.7, "effective_density_of_valence_states_at_300_K_per_cm3": 1.5e+19, "valence_top_at": "Γ", "distance_to_the_next_valence_band_eV": 0.54}, "structure": {"cell": {"a": 3.488, "c": 14.518}, "sites": [["Na", "2a", 0, 0, 0], ["Nb", "2a", 0, 0, 0.2387], ["Se", "2b", "1/3", "2/3", 0.3537], ["S", "2b", "1/3", "2/3", 0.1336]], "relaxed_in": "r²SCAN", "starting_structure": "a calculated one from the Open Quantum Materials Database"}, "ground_state": {"method": "r²SCAN", "program": "dft", "energy_above_hull_meV_per_atom": 7, "magnetic_order": "none"}, "notes_on_the_results": {"notes": ["The remaining notes are on the crystal's structure and ground state.", "At its size, the gap in r²SCAN is typically 20 to 40% too narrow, by our tests, and can be under half the real one."]}, "run_times": {"this_property": ["r²SCAN single point with band energies, 4 runs (8 atoms, 243 k-points): from 8 s (bands at 1 k-point) to 31 s (bands at 155 k-points) on 4 vCPUs (Intel Xeon), summing to 77 s.", "r²SCAN single point with band energies, 3 runs (8 atoms, 243 k-points): from 10 s (bands at 237 k-points) to 19 s (bands at 320 k-points) on 16 vCPUs (Intel Xeon), summing to 46 s.", "BoltzTraP2, band interpolation and Boltzmann transport (8 atoms, 4 bands, 520 irreducible k-points): 38 s on 4 vCPUs (AMD EPYC).", "Together these used 20 vCPU-minutes."]}}